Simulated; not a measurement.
{"formula": "SiC", "space_group": "F-43m", "property": "the optical frequencies, with the atoms that move in each", "method": {"name": "lattice dynamics at Γ, starting from the crystal as relaxed in OFR2", "program": "VASP 6.6.1", "run_in": "OFR2", "as_run": ["VASP calculated the vibrations at Γ from displacements in OFR2, for the relaxed crystal."], "in_general": "The harmonic frequencies at the zone centre of the primitive cell are calculated in the ground state's own method and magnetic order, for a metal or an insulator. They leave out the longitudinal shift, anharmonicity and the rest of the zone, so they can't show that a crystal is stable. Against 15 or more crystals' measurements, r²SCAN's and HSE06's highest frequency was typically 2 or 3% off, more if soft. Our DFT code gives the force constants, or VASP the forces on displaced atoms, from which our own scripts take them. The scripts impose the crystal's symmetry and the acoustic sum rule, and find the modes."}, "notes": ["VASP calculated the vibrations at Γ from displacements in OFR2, for the relaxed crystal."], "values": {"lowest_optical_vibration_at_Γ_in_cm⁻¹": 785, "highest_vibration_at_Γ_without_the_longitudinal_shift_in_cm⁻¹": 785}, "structure": {"cell": {"a": 4.37}, "sites": [["Si", "4a", 0, 0, 0], ["C", "4c", 0.25, 0.25, 0.25]], "relaxed_in": "OFR2", "starting_structure": "a measured one from the Crystallography Open Database"}, "notes_on_the_results": {"notes": ["Optical vibrations at Γ in cm⁻¹: 785 (×3). Its kinetic energy is 70% C and 30% Si. In a polar crystal these are the transverse frequencies.", "Each element's frequency in cm⁻¹, if one of its atoms moved in every primitive cell, all in step, with the other atoms held, as a root mean square over sites and directions: Si 430 and C 657. That leaves out the forces between an atom and its own copies, the nearest 3.1 Å away, so an atom that moved alone could be far faster. The root mean square of all the frequencies at Γ, with the three acoustic ones as zero, is 555 cm⁻¹."]}, "run_times": {"this_calculation": ["VASP, OFR2 forces in one displaced cell for Γ phonons, 4 runs (2 atoms, 432 k-points): 12 to 13 s each on 16 vCPUs (Intel Xeon), summing to 49 s."]}}